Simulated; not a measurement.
{"what": "Decomposition of N(CH3)3 in the gas", "formula": "C3H9N", "about": "The first step by which one uncharged molecule falls into two, in the gas, which competes with atomic layer deposition. Routes of several steps, chains of radicals, reactions between molecules and those on surfaces weren't searched, and any of them can be far faster. The molecule is a precursor, a co-reactant or a possible by-product of a cycle that deposits a conductor, and may never have been made. Formulas show which atoms are joined, and no multiple bonds.", "method": {"program": "The DFT code, in Gaussian basis sets, with all electrons and scalar relativity (X2C), but for the values that are marked as in plane waves.", "search": "The learned potential OrbMol-v2 searched each species' shapes, conformers and spins. It also ranked the breaking of every bond outside a ring, and the usual eliminations, in which an atom or group moves through a ring of up to six to another that then leaves. It sought the saddles of up to six with low products. DFT followed the loss of each ligand from a metal, and what the potential found likeliest of the rest. Retro-ene steps, those that break two bonds of a ring, and most within one alkyl group weren't searched.", "structures": "The lowest few forms of each low spin, and the saddles, were relaxed in PBE0-D3(BJ), which also gave the harmonic vibrations. That used x2c-TZVPPall on C and H, and the energies' basis on other atoms.", "energies": "Single points on those structures, each with a search for lower electronic states, in x2c-TZVPPall (quadruple zeta from K on) with added diffuse functions, and with no counterpoise correction. Open shells are unrestricted, and so is a singlet where that lowers it. Each species has the spin that is lowest in ωB97M-V, which is the main method, and a saddle has the molecule's. ωB97M(2) is a double hybrid, which can fail badly for a partly filled d shell.", "CCSD(T)": "On restricted Hartree–Fock orbitals, in x2c-TZVPPall, plus MP2's change on going to x2c-QZVPPall with added diffuse functions. Hf to Hg instead have cc-pwCVTZ-PP and cc-pwCVQZ-PP, with core potentials. The valence is correlated, with any shells just under it. It isn't extrapolated to a complete basis.", "plane_waves": "Four functionals that are used on metals' surfaces are shown for comparison, and enter no rate. They are PAW single points on the same structures and spins, with 10 Å or more between periodic images, and cutoffs centred on 510 or 570 eV. RPBE has no dispersion, and optB88-vdW is close kin to rev-vdW-DF2, so their agreement shows little.", "thermal_terms": "An ideal gas of rigid rotors with unscaled harmonic vibrations, in one conformer. The entropy of modes under about 100 cm⁻¹ is damped by Grimme's formula. All the methods share these terms, and the spin–orbit shift.", "charges_and_bond_orders": "Intrinsic charges come from the DFT code's own form of intrinsic atomic orbitals, and bond orders are Wiberg–Mayer indices in similar orbitals.", "rates": "A channel with a saddle has transition-state theory's rate, with no tunnelling. One without is a rough ceiling, as no path was calculated: the equilibrium constant, times the rate at which its products would rejoin at every collision of hard spheres 5 Å across. That ceiling and kT/h cap every channel. A barrier to rejoining, a change of spin or the need to line up can make the real rate lower by powers of ten. Each is then slowed to 100 Pa of N2 by Lindemann and Hinshelwood's formula, with strong collisions and harmonic states. They're forward rates alone, and an error of 10 kJ/mol changes one 8-fold at 300 °C. The shared entropies' error can be tenfold too, and isn't in the spread."}, "check_against_measurements": "On 36 measured main-group bond enthalpies (nearly all to H, halogens or alkyls, and none of them to Ga or In), ωB97M-V is off by a mean of 10 kJ/mol (3.1%), and passes the marks that were set beforehand. Against 5 measured rates of silanes' and aluminium alkyls' eliminations at high pressure, the rates were off by a mean factor of 18.1 in ωB97M-V, 19.8 in PBE0-D3(BJ) and 86.0 in r²SCAN-D4. As free-energy barriers, in ωB97M-V, 8 differences between them of over 0.2 eV (0.68 on average) were 29% off, and 100% had the right sign. So ωB97M-V missed our pass mark (tenfold, with differences under 50% off and 85% right in sign). No transition metal's rate was checked, nor the slowing at low pressure.", "searched": {"starts_of_the_molecule": 16, "channels_ranked_by_the_learned_potential": 2, "saddles_sought": 0, "saddles_that_it_found": 0}, "channels": [{"reaction": "N(CH3)3 → N(CH3)2 + CH3", "how": "a covalent bond breaks", "products_less_the_molecule": {"enthalpy_at_298_K_kJ_per_mol": {"ωB97M-V": 327.4, "PBE0-D3(BJ)": 315.8, "r²SCAN-D4": 289.3, "ωB97M(2)": 334.6, "CCSD(T)": 327.0}, "agreement": "They agree on its sign, and span 45 kJ/mol, or 14% of ωB97M-V's.", "the_same_in_plane_waves": {"rev-vdW-DF2": 322.8, "r²SCAN+rVV10": 291.9, "optB88-vdW": 313.3, "RPBE": 278.9}, "PBE0-D3(BJ)_entropy_at_298_K_and_1_bar_J_per_mol_K": 186}, "ceiling_on_the_forward_rate_at_300_°C": {"log10_per_s_in_100_Pa_of_N2": {"ωB97M-V": -10.1, "PBE0-D3(BJ)": -9.0, "r²SCAN-D4": -6.7, "ωB97M(2)": -10.7, "CCSD(T)": -10.0}, "in_ωB97M-V": {"at_high_pressure": {"log10_per_s": -10.1, "Arrhenius_energy_kJ_per_mol": 326, "log10_of_the_prefactor_per_s": 19.7}, "log10_of_the_share_of_10_Pa_of_this_reactant_that_this_step_alone_would_split_at_equilibrium": -8.0}}}, {"reaction": "N(CH3)3 → CH3N(CH2)CH3 + H", "how": "a covalent bond breaks", "products_less_the_molecule": {"enthalpy_at_298_K_kJ_per_mol": {"ωB97M-V": 382.5, "PBE0-D3(BJ)": 368.6, "r²SCAN-D4": 365.8, "ωB97M(2)": 386.5, "CCSD(T)": 387.1}, "agreement": "They agree on its sign, and span 21 kJ/mol, or 6% of ωB97M-V's.", "the_same_in_plane_waves": {"rev-vdW-DF2": 374.8, "r²SCAN+rVV10": 366.0, "optB88-vdW": 371.9, "RPBE": 353.5}, "PBE0-D3(BJ)_entropy_at_298_K_and_1_bar_J_per_mol_K": 132}, "ceiling_on_the_forward_rate_at_300_°C": {"log10_per_s_in_100_Pa_of_N2": {"ωB97M-V": -17.2, "PBE0-D3(BJ)": -15.9, "r²SCAN-D4": -15.7, "ωB97M(2)": -17.6, "CCSD(T)": -17.6}, "in_ωB97M-V": {"at_high_pressure": {"log10_per_s": -17.2, "Arrhenius_energy_kJ_per_mol": 385, "log10_of_the_prefactor_per_s": 17.9}, "log10_of_the_share_of_10_Pa_of_this_reactant_that_this_step_alone_would_split_at_equilibrium": -11.9}}}], "these_channels_together": {"conditions": "10 Pa of the vapour in 100 Pa of N2. In ωB97M-V at 300 °C the fastest is N(CH3)3 → N(CH3)2 + CH3, which has only a ceiling. It's for single molecules, with no oligomer counted.", "fastest_of_them_at_300_°C": "the same in every method", "log10_of_the_ceiling_on_the_forward_rate_per_s": {"100 °C": {"ωB97M-V": -26.0, "PBE0-D3(BJ)": -24.4, "r²SCAN-D4": -20.7, "ωB97M(2)": -27.0, "CCSD(T)": -25.9}, "200 °C": {"ωB97M-V": -16.3, "PBE0-D3(BJ)": -15.1, "r²SCAN-D4": -12.2, "ωB97M(2)": -17.1, "CCSD(T)": -16.3}, "300 °C": {"ωB97M-V": -10.1, "PBE0-D3(BJ)": -9.0, "r²SCAN-D4": -6.7, "ωB97M(2)": -10.7, "CCSD(T)": -10.0}, "400 °C": {"ωB97M-V": -5.7, "PBE0-D3(BJ)": -4.9, "r²SCAN-D4": -3.1, "ωB97M(2)": -6.2, "CCSD(T)": -5.7}}, "spread_across_methods_in_powers_of_ten": {"100 °C": 6.3, "200 °C": 5.0, "300 °C": 4.0, "400 °C": 3.2}, "°C_at_which_the_ceiling_on_the_forward_rate_reaches_0.01_per_s": {"ωB97M-V": 525, "PBE0-D3(BJ)": 495, "r²SCAN-D4": 440, "ωB97M(2)": 540, "CCSD(T)": 520}, "°C_at_which_N(CH3)3 → N(CH3)2 + CH3_alone_would_split_1%_of_10_Pa_of_its_reactant_at_equilibrium": {"ωB97M-V": 690, "PBE0-D3(BJ)": 655, "r²SCAN-D4": 575, "ωB97M(2)": 710, "CCSD(T)": 690}}, "species": [{"species": "N(CH3)3", "spin_in_ωB97M-V": "singlet", "in_PBE0-D3(BJ)": {"bond_lengths_Å": {"C–H": [1.09, 1.11], "C–N": [1.44]}, "dipole_moment_D": 0.52, "highest_filled_level_eV": -6.18, "orbital_gap_eV": 6.02, "zero_point_energy_kJ_per_mol": 316.0, "entropy_at_298_K_J_per_mol_K": 287, "atoms_Å": "C 0.000 0.000 0.000; H 1.049 0.236 -0.190; H -0.224 0.260 1.036; H -0.131 -1.092 -0.114; N -0.844 0.758 -0.891; C -0.525 0.485 -2.271; H -0.694 -0.572 -2.547; H -1.140 1.107 -2.925; H 0.523 0.722 -2.465; C -2.240 0.519 -0.619; H -2.467 0.780 0.416; H -2.531 -0.536 -0.778; H -2.857 1.140 -1.270"}}, {"species": "CH3", "spin_in_ωB97M-V": "doublet", "in_PBE0-D3(BJ)": {"bond_lengths_Å": {"C–H": [1.08]}, "atoms_Å": "C 0.000 0.000 0.000; H 0.208 0.568 0.894; H -0.318 -1.029 0.076; H 0.110 0.460 -0.970"}}, {"species": "N(CH3)2", "spin_in_ωB97M-V": "doublet", "in_PBE0-D3(BJ)": {"bond_lengths_Å": {"C–H": [1.09, 1.1], "C–N": [1.43]}, "atoms_Å": "C 0.000 0.000 0.000; H 0.303 0.885 -0.580; H 0.842 -0.690 0.051; H -0.813 -0.475 -0.570; N -0.434 0.366 1.310; C -1.540 1.269 1.267; H -2.394 0.826 0.733; H -1.858 1.538 2.274; H -1.280 2.189 0.720"}}, {"species": "CH3N(CH2)CH3", "spin_in_ωB97M-V": "doublet", "in_PBE0-D3(BJ)": {"bond_lengths_Å": {"C–H": [1.08, 1.09, 1.1], "C–N": [1.37, 1.44]}, "atoms_Å": "C 0.000 0.000 0.000; H 0.278 0.872 -0.575; H 0.413 -0.136 0.989; N -0.320 -1.135 -0.704; C -0.964 -0.959 -1.979; H -2.025 -0.686 -1.873; H -0.462 -0.167 -2.537; H -0.900 -1.882 -2.557; C -0.788 -2.267 0.051; H -0.162 -2.404 0.933; H -0.727 -3.170 -0.558; H -1.830 -2.141 0.384"}}, {"species": "H", "spin_in_ωB97M-V": "doublet"}], "relaxed_again_in_plane_waves": {"method": "From the same search, relaxed in rev-vdW-DF2 with the spin held, and with vibrations by finite differences. Its entropy is harmonic, at 1 bar, with softer modes raised to 50 cm⁻¹.", "species": [{"species": "N(CH3)3", "in_rev-vdW-DF2": {"spin": "singlet", "entropy_at_298_K_J_per_mol_K": 288, "wavenumbers_cm⁻¹_(imaginary_as_negative)": "256 271 271 353 415 416 821 1033 1033 1035 1084 1085 1164 1263 1263 1391 1391 1430 1430 1431 1435 1448 1458 1458 2796 2796 2813 2969 2969 2971 3014 3017 3017"}}]}, "run_times": ["search over shapes, conformers and spins, with the learned potential OrbMol-v2, 4 runs (4 to 13 atoms): 12 to 28 s each on 4 vCPUs (AMD EPYC, Intel Xeon).", "rev-vdW-DF2 relaxations and vibrations in plane waves, in the DFT code (13 atoms): 572 s on 8 vCPUs (AMD EPYC).", "single points in four functionals in plane waves, in the DFT code, 6 runs (1 to 13 atoms): 66 to 126 s each on 8 vCPUs (AMD EPYC).", "PBE0-D3(BJ) relaxations and vibrations, in the DFT code, 5 runs (1 to 13 atoms): 3 to 62 s each on 4 vCPUs (AMD EPYC).", "single points in four functionals, with PBE0's charges and bond orders, in the DFT code, 5 runs (1 to 13 atoms): 4 to 62 s each on 4 vCPUs (AMD EPYC).", "survey of the ways to fall apart, with the learned potential OrbMol-v2 (13 atoms): 23 s on 4 vCPUs (Intel Xeon).", "CCSD(T) in a triple-zeta basis, and MP2 in a quadruple-zeta one, in the DFT code, 3 runs (9 to 13 atoms): 24 to 90 s each on 8 vCPUs (AMD EPYC).", "CCSD(T) in a triple-zeta basis, and MP2 in a quadruple-zeta one, in the DFT code, 2 runs (1 to 4 atoms): 2 to 4 s each on 4 vCPUs (AMD EPYC)."]}